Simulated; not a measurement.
{"formula": "MnFe3Te4", "space_group": "Cm", "property": "lattice thermal conductivity", "of": {"temperature_K": 600}, "method": {"name": "the phonons' Boltzmann equation with three-phonon, four-phonon and isotope scattering but none by spins, and wave-like tunnelling between branches, on forces from r²SCAN", "program": "The DFT code, phono3py 4.13 and FourPhonon 1.3, with our own scripts for the force constants", "known_error": "In our tests near 300 K, some in PBEsol, crystals that were too anharmonic for this method or had imaginary modes came out at 0.3 to 4 times the measured value."}, "notes": ["The crystal is taken as perfectly ordered, and any mixing of its elements on one kind of site, as in a solid solution, would usually lower the conductivity, and greatly if their masses differ widely.", "The forces are those of the antiferromagnetic state that was calculated, at 0 K. Heat that the spins carry is left out, and so is their scattering of phonons. That scattering would lower the lattice's part, above all where the spins are disordered. In our test at 300 K, MnF₂, MnO and MnTe, and NiO and Fe₂O₃ with a U, came out at 0.7 to 1.4 times their measured conductivities, but Cr₂O₃ at 3.4 times.", "An element's sites are numbered in the order in which the structure lists them.", "Wavevectors q are in the reciprocal axes of the conventional cell.", "The values leave out spin–orbit coupling.", "The remaining notes are on the crystal's structure and ground state.", "r²SCAN's large moments can open a gap in a chalcogenide or pnictide of Fe, Co or Ni that is really a metal, as FeSe is, though a real gap may also be over twice as wide.", "r²SCAN can choose the wrong magnetic order, or give one to a crystal that really has none."], "caution": "Some of these results are doubtful; see the notes after them.", "values": {"conductivity_W_per_m_K": null}, "structure": {"cell": {"a": 8.335, "b": 8.451, "c": 6.155, "beta": 91.94}, "sites": [["Mn", "2a", 0, 0, 0], ["Fe", "2a", 0.0187, 0, 0.5086], ["Fe", "4b", 0.2696, 0.2561, 0.0052], ["Te", "2a", 0.2694, 0, 0.2554], ["Te", "2a", 0.7511, 0, 0.2734], ["Te", "4b", 0.0135, 0.2598, 0.742]], "relaxed_in": "r²SCAN", "starting_structure": "a guess, made by putting other elements into a known structure and scaling its cell"}, "ground_state": {"method": "r²SCAN", "program": "dft", "energy_above_hull_meV_per_atom": 107, "magnetic_order": "antiferromagnetic", "kind_of_order_is_decided_in_this_method": false}, "notes_on_the_results": {"notes": ["The conductivity isn't settled, since in displacements as large as thermal motion's at 600 K the cubic forces are 32.6% of the harmonic ones, and we trust force constants of the lattice at rest only up to 30%. Its phonons' widths are on average 3.7% of their frequencies. The fitted force constants give no imaginary phonon.", "The solution itself came to 1.30 W/(m K), as a mean over directions. That and the figures below may be far off, and count as no values. In our tests, crystals that were too anharmonic mostly came out at 0.4 to 0.9 times their measured conductivities, but CuI at 4 times. The force constants were fitted to the forces in 86 randomly displaced supercells, without the long-range forces of Born charges, for which the crystal's gap in r²SCAN is too narrow.", "By direction, the solution came to 1.26 W/(m K) along a, 1.18 along b and 1.47 along c.", "The heat capacity is 1.51 MJ/(m³ K). In displacements as large as classical thermal motion's, the cubic forces are 33% of the harmonic ones. The strongest bonds set that figure, which says little of a loosely held atom. Over all the modes, most of which carry little heat, the phonons' widths are on average 3.7% of their frequencies, and would be 2.1% without four-phonon scattering. Four-phonon collisions make 21% of the scattering of those that carry the heat.", "Half of the heat is carried by phonons below 26 cm⁻¹, and nine tenths below 47, in a spectrum that reaches 225 and whose widest gap runs from 130 to 160. Half is carried by free paths of over 33 nm, in modes that hold 0.70% of the heat capacity. Half is carried by phonons that are faster than 1.6 km/s, and half by those that live longer than 19 ps. These medians follow whichever modes still carry the heat, so more scattering can raise them.", "By frequency, in steps of 10 cm⁻¹ from zero, the shares of the heat are 8, 30, 21, 24, 9, 3 and 1%, with 5% above 70. By branch, counted from the lowest at each wavevector, the first 6 carry 27, 35, 30, 1, 1 and 1%, and the other 18 together 5%.", "These are the 8 modes with the largest shares of the heat on this mesh of 1,386 wavevectors, each with its number of equivalent wavevectors, its frequency, speed and lifetime, and their joint share: branch 3 at q = (0, 0, 1/11), ×2, 14 cm⁻¹, 2.8 km/s, 98 ps, 3.2%; branch 3 at q = (1/9, 0, 0), ×2, 13 cm⁻¹, 2.9 km/s, 74 ps, 2.1%; branch 1 at q = (1/9, 1/7, 0), ×4, 12 cm⁻¹, 1.7 km/s, 88 ps, 1.9%; branch 2 at q = (1/9, 0, 0), ×2, 8 cm⁻¹, 1.9 km/s, 150 ps, 1.8%; branch 3 at q = (0, 1/7, 0), ×2, 16 cm⁻¹, 2.8 km/s, 47 ps, 1.8%; branch 3 at q = (0, 1/7, 1/11), ×4, 22 cm⁻¹, 2.8 km/s, 31 ps, 1.8%; branch 1 at q = (0, 0, 1/11), ×2, 8 cm⁻¹, 1.7 km/s, 160 ps, 1.7%; branch 2 at q = (0, 0, 1/11), ×2, 9 cm⁻¹, 1.8 km/s, 130 ps, 1.7%. The modes nearest Γ also stand for the longer waves that the mesh misses, so their shares, and those of the lowest frequencies, depend on the mesh. The four-phonon rates are sampled at random, so the lifetime and share of a mode that is scattered mostly that way can be far off.", "It would be 29% higher without four-phonon scattering, the same with one isotope of each element, and the same by relaxation times. Tunnelling between modes gives 6% of it, or 0.07 W/(m K), which is left out of the shares of the heat above. Our own correction for the longest sound waves, which phono3py's mesh samples poorly, gives 12% of the conductivity. In grains of 100 nm, whose walls scatter every phonon, it is 0.90 W/(m K), or 69% as much. That includes 0.07 W/(m K) of tunnelling, which was calculated again with the walls' scattering added to the modes' widths. Of the heat in those grains, tunnelling aside, half is carried below 31 cm⁻¹ and nine tenths below 55, and the lowest three branches carry 88%. With tunnelling, the conductivity within such a grain is 0.87 W/(m K) along a, 0.85 along b and 0.97 along c. Tunnelling isn't calculated again for the mean values without four-phonon scattering and with one isotope of each element, but is held at 0.07 W/(m K).", "By the fitted force constants, the lowest optical mode at Γ is 53 cm⁻¹, with 70% of its kinetic energy on Te (46% on Te3 and 24% on Te2) and 30% on Fe (19% on Fe2 and 10% on Fe1); and the lowest mode of the waves that double the cell, at q = (1, 0, 1/2), is 34 cm⁻¹, with 71% of its kinetic energy on Te (43% on Te3 and 26% on Te2) and 29% on Fe (23% on Fe2). Under 40 cm⁻¹ the fit can be off by tens of cm⁻¹, and can hide a weak instability. A mode can be low because its atoms are heavy, so these shares needn't show which atom is held most loosely.", "A separate calculation of its harmonic spectrum, by frozen waves, found no imaginary mode at its own wavevectors.", "The remaining notes are on the crystal's structure and ground state.", "The crystal's relaxation began in space group P-43m with 8 atoms in the primitive cell, and didn't keep that symmetry.", "The magnetic order is undecided, since the states that were compared may fill their orbitals differently."]}, "run_times": {"this_property": ["Drawing of randomly displaced supercells: 2 s on 4 vCPUs (AMD EPYC).", "r²SCAN single point, 90 runs (spin-polarised): from 65 s (48 atoms, 16 k-points) to 11 min (80 atoms, 40 k-points) on 16 vCPUs, summing to 5.3 h.", "phono3py and FourPhonon, phonon Boltzmann transport with three-phonon scattering and randomly sampled four-phonon processes, after a fit of force constants to given forces (8 atoms, 1,386 three-phonon q-points): 5.2 min on 16 vCPUs (Intel Xeon).", "Together these used 86 vCPU-hours."]}}